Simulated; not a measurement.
{"formula": "ZrNi4B", "space_group": "P6/mmm", "property": "Bader charges", "method": {"name": "r²SCAN, with Bader's analysis of the density", "program": "our DFT code", "known_error": "In our tests on over 100 crystals, our DFT code's and VASP's mean charges of an element differed by 0.01 e in the median, and by about 0.3 e at most, in perchlorates, where our DFT code's match a calculation with all the electrons."}, "notes": ["Sites are numbered by element in the order of the structure's list, and are given only where an element's atoms differ by 0.05 e or more.", "A Bader charge is not an oxidation state: in a salt it's usually smaller, and in an alloy it also counts how the atoms share the space.", "Our own script averages the atoms' charges, and gives any maximum of the density on a bond between two like atoms of a non-metal or metalloid to those atoms.", "Electrons between the atoms, as in an electride, count as an atom's unless the density has a maximum there."], "structure": {"cell": {"a": 4.794, "c": 6.913}, "sites": [["Zr", "1a", 0, 0, 0], ["Zr", "1b", 0, 0, 0.5], ["Ni", "2c", "1/3", "2/3", 0], ["Ni", "6i", 0.5, 0, 0.2887], ["B", "2d", "1/3", "2/3", 0.5]], "relaxed_in": "r²SCAN", "starting_structure": "a calculated one from the Alexandria database"}, "values": {"mean_charges_e": {"Zr": 1.75, "Ni": -0.36, "B": -0.32}, "charges_of_unlike_sites_e": {"Zr1": 1.72, "Zr2": 1.79, "Ni1": -0.43, "Ni2": -0.33}, "mean_basin_volumes_Å3": {"Zr": 13.4, "Ni": 12.0, "B": 7.5}}, "ground_state": {"method": "r²SCAN", "program": "our DFT code", "energy_above_hull_meV_per_atom": 31, "magnetic_order": "none"}, "run_times": {"this_property": ["Our DFT code, r²SCAN single point with Bader charges (12 atoms, 847 k-points): 39 s on 4 vCPUs (AMD EPYC)."]}}